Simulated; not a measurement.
{"formula": "MnAu12Al6", "space_group": "R-3", "property": "Mössbauer parameters", "of": {"nucleus": "197Au"}, "method": {"name": "r²SCAN", "program": "dft", "known_error": "Those of linear gold(I) were 11 to 38% too small, and those of square-planar gold(III) up to 1.9 mm/s off, most of all where the measured one is near zero. These runs use the DFT code's usual PAW data, as the ground state did."}, "notes": ["The hyperfine field rests on the calculated magnetic order, leaves out its orbital and dipolar parts, which can be as large, and isn't given as a value. It has hardly been tested at this nucleus, and may be several times off.", "Spin–orbit coupling is left out, which can move the gradients at and beside Au. In our tests it moved some heavy elements' by next to nothing, and Bi's in Bi₂Se₃ by over half.", "The gradients are those of the magnetic state, whose order, uneven filling of the orbitals or slight distortion can give a site a gradient or an asymmetry that the structure's symmetry forbids.", "The line was fitted to shifts from −1.47 to +2.45 mm/s, so one outside that range may be further off.", "The remaining notes are on the crystal's structure and ground state.", "r²SCAN can give a metal moments that are too large, or that the real one lacks, and can choose the wrong order."], "caution": "The crystal's structure or ground state is in some doubt; see the notes after the results.", "structure": {"cell": {"a": 11.863, "c": 8.22}, "sites": [["Mn", "3a", 0, 0, 0], ["Au", "18f", 0.0514, 0.2471, 0.9257], ["Au", "18f", 0.057, 0.2011, 0.2819], ["Al", "18f", 0.0663, 0.24, 0.5895]], "relaxed_in": "r²SCAN", "starting_structure": "a calculated one from the Alexandria database"}, "values": {"sites": {"Au1": {"isomer_shift_mm_per_s": null, "quadrupole_splitting_mm_per_s": -1.06, "Vzz_1e21_V_per_m2": -9.53, "asymmetry": 0.56, "Vzz_axis": "at 56° to its shortest bond (to Al)", "contact_hyperfine_field_T": null}, "Au2": {"isomer_shift_mm_per_s": null, "quadrupole_splitting_mm_per_s": 2.05, "Vzz_1e21_V_per_m2": 18.9, "asymmetry": 0.37, "Vzz_axis": "at right angles to c", "contact_hyperfine_field_T": null}}}, "ground_state": {"method": "r²SCAN", "program": "dft", "energy_above_hull_meV_per_atom": 49, "magnetic_order": "ferromagnetic", "kind_of_order_is_decided_in_this_method": false}, "notes_on_the_results": {"notes": ["The parameters are for atoms at rest. Velocities are for the γ ray of 77.3 keV. The splitting has the sign of eQVzz, for the ground level's tabulated quadrupole moment Q of +547 mb (Stone, IAEA, INDC(NDS)-0833, 2021). A site's number counts its element's sites in the structure's order.", "At Au1 the isomer shift comes out as +2.26 mm/s.", "At Au1 the calculation gives a contact hyperfine field of −22.1 T, counted as positive along the crystal's net spin moment.", "At Au2 the isomer shift comes out as +3.45 mm/s.", "At Au2 the calculation gives a contact hyperfine field of −1.5 T, counted as positive along the crystal's net spin moment.", "By Löwdin's projections in the DFT code, Au1's d orbitals hold 9.67 electrons, and dxy + dx²−y² − (dxz + dyz)/2 − dz² is +0.03, with z along the axis of Vzz; Au2's d orbitals hold 9.66 electrons, and dxy + dx²−y² − (dxz + dyz)/2 − dz² is −0.09, with z along the axis of Vzz. These counts move charge from anions to cations, so they compare only between sites with like neighbours, and to about 0.03 electron. A positive imbalance makes Vzz more positive, but uneven p orbitals, which aren't counted, often outweigh it.", "The isomer shift is against a source in Pt, from the density at the nucleus by a straight line that is fitted to the measured shifts of 12 sites. It misses those by nearly a fifth of their range, so the shift isn't given as a value.", "The remaining notes are on the crystal's structure and ground state.", "The magnetic order is undecided, since the lowest states are too close to rank with confidence."]}, "run_times": {"this_property": ["r²SCAN single point with electric field gradients (19 atoms, 9×9×9 k-mesh, spin-polarised): 3.3 min on 16 vCPUs (Intel Xeon).", "r²SCAN single point with electric field gradients on a coarser k-mesh as a check (19 atoms, 7×7×7 k-mesh, spin-polarised): 99 s on 16 vCPUs (Intel Xeon).", "r²SCAN single point (19 atoms, 324 k-points, spin-polarised): 1.7 min on 16 vCPUs (Intel Xeon).", "Together these used 1.8 vCPU-hours."]}}